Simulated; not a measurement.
{"formula": "BaAg(SeO4)2", "space_group": "P-1", "property": "magnetic ground state among collinear orders", "method": {"name": "r²SCAN", "program": "dft", "known_error": "On insulators without a U in our tests, it told rightly whether a magnet has a net moment or is an antiferromagnet in 124 of 135, missed measured ordered moments by 0.4 μB on average, and gave an order to 9 of 22 that really have none. Its competing phases and elements may have used any of our builds. Put on one zero, their energies agreed within 0.13 meV per atom in nine of ten, but about one magnetic run in fifty ended in another state."}, "notes": ["The moments are spins alone, and a site's is that within a sphere whose radius is about 0.4 of its atom's shortest bond.", "A label such as O2 counts that element's sites, in the structure's order."], "caution": "Some of these results are doubtful; see the notes after them.", "structure": {"cell": {"a": 5.097, "b": 5.126, "c": 8.134, "alpha": 87.09, "beta": 72.43, "gamma": 61.32}, "sites": [["Ag", "1a", 0, 0, 0], ["Ba", "1g", 0, 0.5, 0.5], ["Se", "2i", 0.4825, 0.7684, 0.2409], ["O", "2i", 0.1607, 0.2617, 0.8198], ["O", "2i", 0.2298, 0.0632, 0.1695], ["O", "2i", 0.354, 0.8341, 0.4548], ["O", "2i", 0.4935, 0.4593, 0.1896]], "relaxed_in": "r²SCAN", "starting_structure": "a calculated one from the Alexandria database"}, "values": {"magnetic_order": "antiferromagnetic", "kind_of_order_is_decided_in_this_method": false, "net_moment_μB_per_formula_unit": 0.0, "site_moments_μB": {"Ag": [0.51, -0.51], "O2": [0.09, -0.09], "O1": [0.09, -0.09]}, "list_of_orders_from_another_structure_or_filling": [{"order": "the ground state's order (spins opposed in none of the Ag–Ag pairs at 5.10 Å, all at 5.13 Å and none at 8.13 Å)", "energy_meV_per_magnetic_atom": -0.9}, {"order": "spins opposed in none of the Ag–Ag pairs at 5.10 Å, all at 5.13 Å and all at 8.13 Å", "energy_meV_per_magnetic_atom": -0.8}, {"order": "spins opposed in all of the Ag–Ag pairs at 5.10 Å, none at 5.13 Å and none at 8.13 Å", "energy_meV_per_magnetic_atom": -0.4}, {"order": "spins opposed in none of the Ag–Ag pairs at 5.10 Å, none at 5.13 Å and all at 8.13 Å", "energy_meV_per_magnetic_atom": -0.1}, {"order": "parallel spins", "energy_meV_per_magnetic_atom": 0}]}, "ground_state": {"method": "r²SCAN", "program": "dft", "energy_above_hull_meV_per_atom": 46}, "notes_on_the_results": {"notes": ["By their coarse meshes of k-points, the list's energies can be several meV off.", "The runs in the list of orders had another structure, spin state or filling of the orbitals than the ground state, so their energies don't measure the coupling of its spins.", "The lowest orders that were compared lie within 1 meV per magnetic atom of each other, so in this method the crystal would order only below about 10 K, if at all, unless other pairs of spins couple more strongly.", "The crystal's relaxation began in space group R-3 with 12 atoms in the primitive cell, and didn't keep that symmetry.", "The magnetic order is undecided, since the lowest states are too close to rank with confidence. One of them has a net moment of 1.0 μB per formula unit, and the values are for another. Spins are parallel out to 5.10 Å, and opposed in all of the Ag–Ag pairs at 5.13 Å and in all at 5.21 Å. The spins form alternating (010) layers, 4.5 Å apart.", "This is the lowest state found from 14 collinear starts. The list's distances and energies, per Ag, are from rougher runs with fewer k-points, on one structure close to the final one. With the two compared states relaxed and with the full k-points, this state lies 0.9 meV per Ag below parallel spins. In the rougher runs, an opposed order at −0.4 meV per Ag has a gap in r²SCAN that is 0.12 eV wider than parallel spins'. The list leaves out further states, from −0.1 up.", "The starting structure's symmetry leaves electrons in a partly filled degenerate level, so strains that split it were tried too, and led to this state.", "Parallel spins gain 217 meV per Ag on leaving the crystal's symmetry, under which the electrons share a degenerate level's orbitals equally. That comes from filling some of those orbitals rather than others, together with the distortion, and mostly from the filling if the atoms hardly move. The comparison of the orders allows for it.", "Without a U, the gap in r²SCAN of a compound with moments on an open d shell can be several times too narrow."]}}